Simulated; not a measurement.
{"formula": "AcBiOSe2", "space_group": "P4/nmm", "property": "effective masses", "method": {"name": "r²SCAN+rVV10 without spin–orbit coupling or phonons, as the bare bands' conductivity masses, averaged over each edge's carriers at 300 K", "program": "The DFT code and BoltzTraP2 26.3.1", "known_error": "In our tests on two lead chalcogenides, of whose gaps spin–orbit coupling takes much, masses without it were about four times the measured ones or more."}, "notes": ["A carrier's mass is the harmonic mean over directions.", "The distance to the next band is the least at one k-point, among the states within 0.1 eV of the edge.", "Coordinates of k are in the reciprocal axes of the conventional cell.", "The remaining notes are on the crystal's structure and ground state.", "The ground state's two gaps alone don't show whether spin–orbit coupling has inverted the bands.", "Without spin–orbit coupling, the gap in r²SCAN+rVV10 of a compound of Pb, Bi or Po can be far wider than the real one, as it is in PbTe and Bi₂Te₃.", "With spin–orbit coupling a gap in r²SCAN+rVV10 is usually too narrow, unless the bands are inverted, so it needn't be nearer the real one than the gap without."], "caution": "Some of these results are doubtful; see the notes after them.", "values": {"electron_mass_mₑ": 0.18, "electron_masses_by_direction_mₑ": {"in the ab plane": 0.12, "along c": 14}, "electron_density_of_states_mass_mₑ": 0.98, "effective_density_of_conduction_states_at_300_K_per_cm3": 2.4e+19, "conduction_bottom_at": "near k = (0.47, 0, 0)", "distance_to_the_next_conduction_band_eV": 0.0, "hole_mass_mₑ": 1.5, "hole_masses_by_direction_mₑ": {"in the ab plane": 1.0, "along c": 20}, "hole_density_of_states_mass_mₑ": 3.2, "effective_density_of_valence_states_at_300_K_per_cm3": 1.4e+20, "valence_top_at": "Γ", "distance_to_the_next_valence_band_eV": 0.0}, "structure": {"origin_choice": 2, "cell": {"a": 4.199, "c": 14.741}, "sites": [["Bi", "2c", 0.25, 0.25, 0.3719], ["Ac", "2c", 0.25, 0.25, 0.912], ["O", "2a", 0.75, 0.25, 0], ["Se", "2c", 0.25, 0.25, 0.1942], ["Se", "2c", 0.25, 0.25, 0.6032]], "relaxed_in": "r²SCAN+rVV10", "starting_structure": "a calculated one from the Alexandria database"}, "ground_state": {"method": "r²SCAN+rVV10", "program": "dft", "energy_above_hull_meV_per_atom": 0, "magnetic_order": "none"}, "notes_on_the_results": {"notes": ["Spin–orbit coupling, which is left out, takes much of HSE06's gap, so the real masses may be far from these, and even several times lighter.", "Two bands meet at the valence top, to within 5 meV.", "HSE06 puts the valence top near k = (0.47, 0, 0), so the holes' masses may differ from these.", "Spin–orbit coupling may invert these bands, which would make these masses false.", "A check of the slopes at some points suggests that the interpolation makes the electrons about 7% too light."]}, "run_times": {"this_property": ["r²SCAN+rVV10 single point with band energies, 2 runs (10 atoms, 128 k-points): 46 s (bands at 1 k-point) and 58 s (bands at 30 k-points) on 4 vCPUs (Intel Xeon).", "r²SCAN+rVV10 single point with band energies, 5 runs (10 atoms, 128 k-points): from 24 s (bands at 243 k-points) to 38 s (bands at 320 k-points) on 16 vCPUs (Intel Xeon), summing to 2.6 min.", "BoltzTraP2, band interpolation and Boltzmann transport (10 atoms, 9 bands, 627 irreducible k-points): 19 s on 4 vCPUs (AMD EPYC).", "Together these used 50 vCPU-minutes."]}}